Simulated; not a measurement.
{"formula": "Ni2TaAl", "space_group": "Fm-3m", "property": "relaxed structure and ground state", "method": {"name": "r²SCAN+D4", "program": "dft", "in_general": "The crystal is relaxed with density functional theory in a plane-wave PAW code, using r²SCAN+D4, with spin. That is r²SCAN, a meta-GGA functional, with the D4 correction for dispersion forces. DFT starts from a learned potential's guess (PET-MAD or PET-OMat) where that lies near the starting structure, and from the starting structure too where the guess goes far. A few collinear magnetic orders are tried wherever a moment survives, and the relaxation keeps the starting symmetry unless such an order lowers it. All this is at 0 K, for perfectly ordered crystals, without zero-point energy, spin–orbit coupling or a Hubbard U. D4 adds an attraction between pairs of atoms, whose strength goes by their elements, their numbers of neighbours and their estimated charges, and a term for triples. For many elements the pairs' strength can change abruptly with the number of neighbours, which put steps of up to 40 meV per atom in the energies of their measured crystals as we scaled the cells. Such steps turned up with Be, Na, Mg, K, Ca, Cr, Mn, Fe, Co, Ni, Rb, Sr, Tc, Ru, Pd, In, Sn, Cs, Ba, Eu, Re, Os, Tl and Pb, though seldom with some of them. Smaller ones, of up to about 7 meV per atom, also turned up with some of the other elements, most often Mo and W."}, "notes": ["The dispersion term of r²SCAN+D4 can change abruptly with an atom's number of neighbours. As we scaled measured crystals' cells, this put steps of up to 12 meV per atom in the energies of some with Ni. We didn't check this crystal or its elements' references for such a step. One could make its cell and energy wrong."], "values": {"volume_Å3_per_atom": 12.98, "density_g_per_cm3": 10.4, "formation_energy_eV_per_atom": -0.472, "band_gap_eV": 0.0, "magnetic_order": "none"}, "structure": {"cell": {"a": 5.923}, "sites": [["Ni", "8c", 0.25, 0.25, 0.25], ["Ta", "4a", 0, 0, 0], ["Al", "4b", 0.5, 0.5, 0.5]], "relaxed_in": "r²SCAN+D4", "starting_structure": "a calculated one from the Materials Project", "before_relaxation": {"space_group": "Fm-3m", "cell": {"a": 5.935}, "sites": [["Ni", "8c", 0.25, 0.25, 0.25], ["Ta", "4a", 0, 0, 0], ["Al", "4b", 0.5, 0.5, 0.5]]}}, "notes_on_the_results": {"notes": ["Relaxed Ni₂TaAl: space group Fm-3m, 4 atoms in the primitive cell, 12.98 Å³ per atom, 10.40 g/cm³", "Neighbours: Ni has 4 Al at 2.56 Å, 4 Ta at 2.56 Å and 6 Ni at 2.96 Å. Ta has 8 Ni at 2.56 Å and 6 Al at 2.96 Å. Al has 8 Ni at 2.56 Å and 6 Ta at 2.96 Å.", "Formation energy: −0.472 eV per atom, from ferromagnetic fcc Ni (space group Fm-3m), bcc Ta (space group Im-3m) and fcc Al (space group Fm-3m).", "Magnetism: no moments. No lower state came from starting with parallel or opposed spins.", "Band gap (r²SCAN+D4): none, so it is a metal. The density of states at the Fermi level, averaged over about 0.1 eV, is 0.51 per eV per atom."]}, "run_times": {"this_calculation": ["r²SCAN+D4 single point, 11 runs: from 3 s (4 atoms, 9×9×9 k-mesh, spin-polarised, light settings) to 9 s (8 atoms, 432 k-points, spin-polarised, light settings) on 4 vCPUs, summing to 64 s.", "r²SCAN+D4 relaxation, 2 runs (4 atoms, 5 steps): 7 s (16×16×16 k-mesh) and 13 s (9×9×9 k-mesh) on 4 vCPUs.", "r²SCAN+D4 single point with band energies (4 atoms, 1,024 k-points, bands at 145 k-points): 10 s on 4 vCPUs (Intel Xeon).", "Together these used 6.3 vCPU-minutes."]}}